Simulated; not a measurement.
{"formula": "Cr3Fe3GeAs2", "space_group": "P-62m", "property": "magnetic moments under pressure", "method": {"name": "r²SCAN, from cells of slightly less and more volume with the shape and atoms relaxed, at 0 K", "program": "dft", "known_error": "In our tests of r²SCAN on three strongly magnetic metals, the net moment's fall with pressure was within 12% of the measured one in two of them, but three times too small in YFe₂, and in 29 crystals whose d ln m/d ln V was 1 or more, another meta-GGA found no magnetic order in half, and typically differed by a factor of two in the rest."}, "notes": ["r²SCAN can give V, Cr or Mn moments that are too large, or that the real metal lacks, and may then make it far too soft. In one test, on ten metals in which a third or more of the atoms were of those elements and had at least 1 μB, three bulk moduli were 24 to 43% below the measured ones, and the rest within 18%.", "The remaining notes are on the crystal's structure and ground state.", "r²SCAN puts the magnetic metals Cr, Fe and Co too low in energy beside many of their compounds, so one that has been made can seem unstable, most of all where that element is among its competing phases.", "r²SCAN can give a metal moments that are too large, or that the real one lacks, and can choose the wrong order.", "r²SCAN's large moments on Cr made several metals' volumes over 5% too large in our tests."], "structure": {"cell": {"a": 6.143, "c": 3.919}, "sites": [["Cr", "3f", 0.4227, 0, 0], ["Fe", "3g", 0.7639, 0, 0.5], ["Ge", "1a", 0, 0, 0], ["As", "2d", "1/3", "2/3", 0.5]], "relaxed_in": "r²SCAN", "starting_structure": "a calculated one from the Materials Project"}, "values": {"log_moment_slope_with_log_volume": 1.19, "hydrostatic_bulk_modulus_GPa": 91.1}, "ground_state": {"method": "r²SCAN", "program": "dft", "energy_above_hull_meV_per_atom": 114, "magnetic_order": "ferrimagnetic"}, "notes_on_the_results": {"notes": ["With 2% less and more volume (steps of 0.02 in ln V), and the shape and atoms relaxed, in the same magnetic order, the pressure changes by +1.99 and −1.65 GPa, which is a bulk modulus of 91.1 GPa. Each 1% of volume changes a by 0.33% and c by 0.33%.", "The integral of the spin density's size, which is 2.10 μB per atom, changes by −2.28% when squeezed and by +2.49% when stretched, so d ln m/d ln V is 1.19. The net moment changes by +0.122 and −0.233 μB per formula unit."]}, "run_times": {"this_property": ["r²SCAN relaxation in a fixed cell, 7 runs (9 atoms, 832 k-points, spin-polarised): from 24 s (1 step) to 60 s (4 steps) on 16 vCPUs (Intel Xeon), summing to 5.0 min."]}}